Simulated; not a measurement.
{"material": "amorphous SiO₂/largely crystalline HfO₂ with an oxide layer of 75% Be and 25% In", "family": "dipole layers between amorphous silica and largely crystalline hafnia", "design": {"dopant": "In", "codopant": "Be", "share": 75}, "added_cations_1e14_per_cm2": {"Be": 5.44, "In": 1.81}, "method": "Learned potentials made this structure. NEP89 quenched the two films, and PET-MAD relaxed them, and then, with every mass set to 25 u, melted the middle of the stack at 5000 K, held it at 3200 K for 4.5 ps, cooled it to 1400 K in 9 ps and then to 100 K, and relaxed it. r²SCAN at 500 eV (PAW, Γ point, dipole correction) then relaxed it for up to 12 steps, towards 0.12 eV/Å. Atoms tagged 0 stayed where the potentials put them, and those tagged 2 moved as one body. The undoped stacks' and crystalline oxides' values were calculated beforehand in the DFT code, with the same PAW files. A threshold shift is the vacuum step of a blank, which is the same stack with a layer of HfO₂, less this stack's.", "check_against_measurements": "This method missed its check: for six elements, differences between mean shifts were 0.32 V off, where 0.25 was allowed and predicting no change gives 0.44. That supports a large change's direction, and not its size. The other quantities are unchecked. No measured shift was compared for Be. No measured shift was compared for In.", "limits": "There is no silicon channel, gate metal or fixed charge, and the layer was put at the interface by hand. The potentials have no explicit long-range electrostatics. PET-MAD's energies favour large dipoles more than r²SCAN's do, so it probably exaggerates differences between layers. The slab's free faces can set its gap. The melt's height is fixed by an assumed volume for each oxide, which the added thickness mostly repeats.", "note": "This is one small glass. Its step scatters from glass to glass by 0.6 to 1.2 V, depending on the layer, so only the mean of many is a prediction. A state's shares are as the DFT code divides it among the atoms, and another division would give other shares.", "zero_of_the_shifts": "The blank only adds HfO₂ to HfO₂, which should shift nothing, yet its vacuum step lies 0.26 ± 0.05 V from that of the stack with no layer, for an unknown cause. So the zero of these shifts is unsure by about that much, and those from the blank were mostly more negative than the measured ones.", "threshold_shift_of_all_cells_V": {"mean": 0.143, "standard_error": 0.076, "cells": 128, "mean_from_the_stack_with_no_layer": 0.407}, "r2SCAN": {"vacuum_step_hafnia_less_silica_eV": -1.464, "slab_gap_eV": 3.742, "highest_filled_state_shares": {"O": 0.95, "Si": 0.0, "Hf": 0.04, "Be": 0.0, "In": 0.01}, "lowest_empty_state_shares": {"O": 0.55, "Si": 0.03, "Hf": 0.08, "Be": 0.04, "In": 0.31}, "threshold_shift_V": -0.535, "largest_force_left_eV_per_angstrom": 0.09, "dopants": {"Be": {"effective_coordination_number": 3.12, "oxygen_bond_angstrom": 1.565, "share_of_its_oxygens_on_Si": 0.35, "share_of_its_oxygens_on_Hf": 0.65}, "In": {"effective_coordination_number": 4.14, "oxygen_bond_angstrom": 2.106, "share_of_its_oxygens_on_Si": 0.22, "share_of_its_oxygens_on_Hf": 0.67}}, "Si_O_Si_bridges": 46, "oxygens_on_one_Si": 5, "O_O_bonds": 0}, "HSE06_on_that_structure": {"vacuum_step_hafnia_less_silica_eV": -1.572, "slab_gap_eV": 4.868}, "structure_from_the_learned_potentials": {"cell_angstrom": [10.5, 10.5, 28.0], "elements": "O O O O Si O O Si O O O Si O O Si O O Si O O O O O O O O O O Si O Si O Si O O Si O Si O O O O Si O Si O O Si O O Si Si Si O O Si O O O O O Si Si O Si Si O Si Si Si O O O O O O O O O O O Hf Hf O Hf Hf O O O O O O O O O O O O O Hf O Hf O Hf O O O Hf O O O O Hf O O O O O Hf O Hf O Hf Hf Hf Hf Hf Hf Hf Hf O O O Hf Hf O O Hf O O O Hf O Hf O O Be O O O Be O In O In Be Be Be O O Be", "tags": "10111101010011110011001101001001100010001001010101010111000000010100100111211111222121211122212122222212121112221111221211211111212212222222111211111111111111111", "positions_angstrom": [[0.848, 1.88, 10.064], [8.316, 8.392, 5.611], [4.669, 3.986, 11.894], [1.306, 0.387, 12.176], [1.026, 1.955, 11.68], [8.745, 4.903, 12.875], [6.318, 6.711, 5.432], [3.895, 2.545, 11.775], [1.421, 1.264, 5.686], [6.357, 0.562, 10.912], [6.534, 1.057, 6.111], [5.37, 5.598, 6.124], [4.502, 9.388, 10.447], [4.432, 5.059, 9.638], [8.626, 8.553, 11.616], [10.26, 2.55, 12.488], [9.181, 1.003, 5.752], [1.27, 0.757, 8.983], [7.687, 9.498, 12.614], [7.334, 1.499, 13.395], [0.269, 9.429, 5.887], [5.67, 9.144, 5.919], [8.275, 7.09, 12.265], [3.255, 7.41, 9.29], [2.613, 5.385, 7.727], [6.712, 5.401, 11.141], [7.86, 4.992, 8.289], [8.038, 2.604, 7.469], [5.113, 5.319, 11.079], [3.978, 0.631, 5.887], [2.709, 4.539, 6.343], [9.154, 6.324, 10.125], [3.682, 8.022, 10.732], [3.137, 3.019, 6.64], [5.168, 0.045, 8.185], [8.206, 8.943, 8.511], [1.239, 9.838, 9.752], [0.126, 0.5, 6.27], [1.202, 4.577, 5.751], [2.591, 0.856, 8.056], [2.309, 2.904, 11.846], [9.595, 8.329, 7.933], [6.825, 8.054, 6.194], [4.507, 6.822, 11.517], [2.78, 1.459, 6.555], [4.153, 1.626, 10.369], [8.992, 4.563, 5.949], [8.34, 5.471, 11.32], [10.44, 6.802, 5.959], [4.212, 1.705, 13.076], [10.389, 5.257, 6.432], [1.139, 9.483, 11.327], [3.793, 6.082, 8.568], [10.208, 8.864, 11.766], [8.952, 4.047, 10.475], [6.673, 0.355, 12.512], [3.939, 5.173, 5.455], [8.042, 10.459, 7.946], [7.034, 8.044, 7.823], [0.086, 0.824, 7.882], [4.993, 6.322, 7.525], [9.786, 8.22, 6.317], [7.77, 4.099, 6.939], [8.129, 8.9, 10.119], [9.235, 4.966, 9.158], [5.049, 0.315, 9.882], [6.305, 4.276, 6.281], [5.329, 0.082, 6.562], [9.814, 3.755, 13.481], [7.97, 1.132, 6.834], [10.423, 5.112, 8.066], [2.363, 8.455, 11.572], [9.53, 6.916, 14.782], [10.284, 3.498, 18.828], [5.904, 6.97, 22.513], [10.034, 6.84, 18.938], [4.842, 3.503, 18.806], [7.432, 3.338, 18.421], [4.72, 7.272, 14.51], [4.402, 8.738, 17.097], [8.667, 1.718, 20.751], [1.947, 8.715, 22.14], [4.533, 10.466, 21.04], [7.889, 5.199, 16.924], [9.781, 3.468, 21.04], [6.306, 5.257, 18.346], [5.945, 5.213, 20.557], [0.612, 4.592, 13.891], [7.271, 10.44, 18.317], [7.227, 7.176, 18.29], [8.346, 6.964, 22.566], [3.094, 10.466, 22.564], [3.418, 5.217, 20.752], [2.681, 2.137, 17.79], [0.654, 6.968, 22.512], [2.077, 7.055, 18.819], [5.904, 3.466, 22.515], [0.697, 8.714, 20.555], [3.095, 3.466, 22.568], [1.946, 5.216, 22.14], [8.346, 10.465, 22.564], [7.199, 8.715, 22.141], [1.551, 7.889, 16.576], [1.947, 1.714, 22.14], [2.873, 5.926, 15.474], [0.695, 5.217, 20.554], [10.011, 10.453, 18.869], [0.685, 8.546, 18.404], [5.091, 1.509, 16.736], [3.418, 1.717, 20.751], [8.669, 8.715, 20.751], [8.666, 5.217, 20.75], [8.347, 7.148, 16.505], [7.745, 1.728, 16.284], [5.418, 10.148, 13.398], [9.577, 8.58, 17.175], [8.346, 3.468, 22.567], [5.945, 1.708, 20.558], [3.429, 6.793, 17.316], [0.694, 1.707, 20.556], [0.893, 6.104, 15.094], [4.741, 0.057, 18.918], [7.198, 1.714, 22.142], [5.999, 8.79, 18.389], [3.636, 0.249, 17.084], [0.87, 5.33, 18.527], [0.893, 1.528, 18.488], [8.966, 3.454, 17.01], [4.532, 3.467, 21.044], [6.204, 1.699, 18.326], [3.095, 6.966, 22.565], [5.946, 8.714, 20.557], [1.858, 10.242, 17.98], [9.783, 10.467, 21.038], [7.198, 5.216, 22.142], [3.418, 8.716, 20.75], [0.654, 3.468, 22.509], [4.533, 6.968, 21.041], [5.905, 10.467, 22.513], [0.654, 10.466, 22.512], [10.171, 1.735, 16.981], [8.921, 0.017, 16.858], [0.018, 5.066, 16.689], [9.783, 6.967, 21.038], [9.997, 10.26, 15.19], [2.717, 4.813, 17.889], [8.426, 6.393, 13.762], [4.815, 6.879, 18.925], [7.24, 8.92, 16.167], [7.098, 6.583, 14.728], [3.46, 3.471, 18.042], [8.98, 3.206, 14.778], [6.311, 8.578, 14.341], [5.254, 5.712, 16.669], [1.279, 9.384, 14.962], [3.22, 7.051, 14.437], [5.622, 6.234, 15.262], [4.124, 0.479, 13.915], [3.14, 10.479, 15.071], [1.849, 7.639, 13.984], [7.891, 2.027, 14.716]]}, "structure_after_r2SCAN": {"cell_angstrom": [10.5, 10.5, 28.0], "elements": "O O O O Si O O Si O O O Si O O Si O O Si O O O O O O O O O O Si O Si O Si O O Si O Si O O O O Si O Si O O Si O O Si Si Si O O Si O O O O O Si Si O Si Si O Si Si Si O O O O O O O O O O O Hf Hf O Hf Hf O O O O O O O O O O O O O Hf O Hf O Hf O O O Hf O O O O Hf O O O O O Hf O Hf O Hf Hf Hf Hf Hf Hf Hf Hf O O O Hf Hf O O Hf O O O Hf O Hf O O Be O O O Be O In O In Be Be Be O O Be", "tags": "10111101010011110011001101001001100010001001010101010111000000010100100111211111222121211122212122222212121112221111221211211111212212222222111211111111111111111", "positions_angstrom": [[0.959, 1.897, 10.05], [8.316, 8.392, 5.611], [4.719, 3.935, 11.874], [1.374, 0.3, 12.12], [1.134, 1.864, 11.659], [8.913, 4.809, 12.829], [6.318, 6.711, 5.432], [4.019, 2.455, 11.778], [1.421, 1.264, 5.686], [6.469, 0.486, 10.895], [6.534, 1.057, 6.111], [5.37, 5.598, 6.124], [4.622, 9.334, 10.436], [4.458, 5.052, 9.626], [8.745, 8.448, 11.565], [10.287, 2.402, 12.348], [9.181, 1.003, 5.752], [1.27, 0.757, 8.983], [7.894, 9.42, 12.587], [7.51, 1.385, 13.36], [0.269, 9.429, 5.887], [5.67, 9.144, 5.919], [8.395, 7.004, 12.264], [3.287, 7.416, 9.286], [2.613, 5.385, 7.727], [6.757, 5.352, 11.175], [7.86, 4.992, 8.289], [8.038, 2.604, 7.469], [5.155, 5.274, 11.066], [3.978, 0.631, 5.887], [2.709, 4.539, 6.343], [9.177, 6.299, 10.129], [3.767, 7.998, 10.72], [3.137, 3.019, 6.64], [5.168, 0.045, 8.185], [8.206, 8.943, 8.511], [1.233, 9.813, 9.694], [0.126, 0.5, 6.27], [1.202, 4.577, 5.751], [2.591, 0.856, 8.056], [2.429, 2.756, 11.93], [9.595, 8.329, 7.933], [6.825, 8.054, 6.194], [4.554, 6.78, 11.501], [2.78, 1.459, 6.555], [4.253, 1.583, 10.352], [8.992, 4.563, 5.949], [8.387, 5.411, 11.325], [10.44, 6.802, 5.959], [4.456, 1.566, 13.01], [10.389, 5.257, 6.432], [1.203, 9.426, 11.253], [3.793, 6.082, 8.568], [10.329, 8.713, 11.683], [8.968, 4.011, 10.44], [6.845, 0.242, 12.478], [3.939, 5.173, 5.455], [8.042, 10.459, 7.946], [7.034, 8.044, 7.823], [0.086, 0.824, 7.882], [4.993, 6.322, 7.525], [9.786, 8.22, 6.317], [7.77, 4.099, 6.939], [8.168, 8.848, 10.113], [9.235, 4.966, 9.158], [5.141, 0.273, 9.879], [6.305, 4.276, 6.281], [5.329, 0.082, 6.562], [9.968, 3.621, 13.349], [7.97, 1.132, 6.834], [10.423, 5.112, 8.066], [2.46, 8.474, 11.534], [10.004, 6.685, 14.62], [10.843, 3.158, 18.595], [6.481, 6.624, 22.257], [10.58, 6.494, 18.671], [5.382, 3.151, 18.535], [7.968, 3.023, 18.252], [5.167, 6.919, 14.302], [4.955, 8.408, 16.782], [9.243, 1.372, 20.495], [2.523, 8.369, 21.883], [5.11, 10.12, 20.784], [8.421, 4.896, 16.76], [10.357, 3.122, 20.784], [6.824, 4.926, 18.123], [6.522, 4.867, 20.301], [0.854, 4.358, 13.63], [7.819, 10.138, 18.171], [7.743, 6.854, 18.122], [8.923, 6.618, 22.31], [3.671, 10.12, 22.308], [3.994, 4.871, 20.496], [3.217, 1.799, 17.562], [1.23, 6.622, 22.255], [2.621, 6.717, 18.546], [6.481, 3.12, 22.259], [1.273, 8.368, 20.298], [3.671, 3.12, 22.311], [2.523, 4.87, 21.883], [8.922, 10.119, 22.308], [7.775, 8.369, 21.885], [2.049, 7.569, 16.328], [2.524, 1.368, 21.884], [3.321, 5.54, 15.221], [1.272, 4.871, 20.297], [10.556, 10.146, 18.625], [1.23, 8.218, 18.161], [5.597, 1.134, 16.458], [3.994, 1.371, 20.495], [9.245, 8.369, 20.494], [9.243, 4.871, 20.493], [8.855, 6.854, 16.381], [8.193, 1.422, 16.187], [5.65, 9.966, 13.374], [10.094, 8.296, 16.987], [8.922, 3.122, 22.311], [6.521, 1.362, 20.302], [3.962, 6.446, 17.041], [1.271, 1.361, 20.299], [1.34, 5.783, 14.858], [5.276, -0.296, 18.656], [7.774, 1.368, 21.886], [6.546, 8.494, 18.124], [4.132, -0.094, 16.859], [1.432, 4.992, 18.282], [1.423, 1.211, 18.232], [9.478, 3.157, 16.85], [5.108, 3.121, 20.788], [6.743, 1.377, 18.045], [3.671, 6.62, 22.309], [6.522, 8.368, 20.301], [2.388, 9.909, 17.784], [10.36, 10.121, 20.782], [7.774, 4.87, 21.886], [3.994, 8.37, 20.494], [1.231, 3.122, 22.253], [5.109, 6.622, 20.785], [6.481, 10.121, 22.257], [1.23, 10.12, 22.255], [10.686, 1.43, 16.724], [9.434, -0.284, 16.672], [0.54, 4.733, 16.466], [10.36, 6.621, 20.782], [10.4, 9.922, 14.957], [3.274, 4.471, 17.649], [8.784, 6.274, 13.697], [5.333, 6.548, 18.661], [7.707, 8.664, 16.092], [7.55, 6.415, 14.702], [4.008, 3.128, 17.768], [9.236, 3.03, 14.676], [6.593, 8.41, 14.355], [5.751, 5.343, 16.439], [1.673, 9.014, 14.728], [3.674, 6.66, 14.181], [6.106, 5.925, 15.068], [4.386, 0.312, 13.815], [3.436, 10.214, 14.908], [2.316, 7.28, 13.755], [8.17, 1.83, 14.649]]}, "run_times": ["melt and quench of 2 cells with the learned potential PET-MAD, 64 runs (161 atoms): 4,097 to 6,039 s each on 4 vCPUs (AMD EPYC).", "r²SCAN relaxation, 128 runs (161 atoms): 120 to 942 s each on 16 vCPUs (AMD EPYC, Intel Xeon).", "HSE06 single point, 4 runs (161 atoms): 430 to 622 s each on 16 vCPUs (AMD EPYC)."]}